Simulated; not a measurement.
{"formula": "Er2S3", "space_group": "Pnma", "property": "orbital make-up of the electronic states", "method": {"name": "r²SCAN, with Löwdin's projections of the states", "program": "our DFT code", "known_error": "In our tests on 61 crystals, our DFT code and VASP agreed within 0.05 eV on a centre and 1 point on a share nine times in ten, but another choice of orbitals often changes a share by 10 to 60% of itself, and typically moves a centre by 0.1 eV, or by 0.3 for an early metal's d and 0.7 for a metal's p."}, "notes": ["Our DFT code projects the states on free atoms' orbitals, made orthogonal by Löwdin's method, and our own script averages over energy, so counts and shares are approximate.", "A shell's centre is the mean energy of the middle 80% of its filled states, over all its element's atoms, and its marks are the means around their 10% and 90% points. Its count includes its share of the bonds, so a formally empty shell has one too.", "Energies are from the valence-band top, and states are counted down to −17 eV. A shell may have gaps between its marks, so its centre is a mean and needn't be a level. Weight in a distant band can pull a mark far out, and the centre too.", "The shares of the highest filled and the lowest empty state are means over any states that are degenerate with them. Those within 0.3 eV can differ, since a flatter band nearby can outweigh that state.", "The rest of the states lies in shells that aren't named, such as most elements' outer s, or in no orbital, as between the atoms. Most metals' empty p shells aren't projected on, so their neighbours' counts and shares take in part of that weight.", "The d shell of Er is wide enough to take in part of the neighbours' states, so its weight in the filled states can be too high.", "The remaining notes are on the crystal's structure and ground state.", "A real form can lie above another if it is made at high pressure or temperature. DFT can also misrank two forms, as r²SCAN puts rutile above anatase, and hcp Co above bcc.", "Er is calculated as trivalent, with its 4f electrons held in the core, so their moment and levels are left out. Its PAW file is pslibrary's, regenerated with an added f projector that was set by agreement with VASP."], "caution": "The crystal's structure or ground state is in some doubt; see the notes after the results.", "values": {"filled_shells": {"Er 5d": {"electrons_per_atom": 1.8, "centre_eV": null, "lower_mark_eV": null, "upper_mark_eV": -1.1}, "S 3p": {"electrons_per_atom": 4.7, "centre_eV": -2.43, "lower_mark_eV": -4.2, "upper_mark_eV": -0.8}}, "shares_within_0.3_eV_of_the_valence_band_top_percent": {"S 3p": 88, "Er 5d": 9, "the rest": 3}, "shares_within_0.3_eV_of_the_conduction_band_bottom_percent": {"Er 5d": 84, "S 3p": 9, "the rest": 7}, "shares_of_the_highest_filled_state_percent": {"S 3p": 90, "Er 5d": 7, "the rest": 2}, "shares_of_the_lowest_empty_state_percent": {"Er 5d": 87, "S 3p": 6, "the rest": 7}}, "structure": {"cell": {"a": 10.512, "b": 3.818, "c": 10.408}, "sites": [["Er", "4c", 0.0105, 0.25, 0.1868], ["Er", "4c", 0.1917, 0.25, 0.5039], ["S", "4c", 0.1187, 0.25, 0.9443], ["S", "4c", 0.2733, 0.25, 0.1944], ["S", "4c", 0.4538, 0.25, 0.8729]], "relaxed_in": "r²SCAN", "starting_structure": "a calculated one from the Materials Project"}, "ground_state": {"method": "r²SCAN", "program": "our DFT code", "energy_above_hull_meV_per_atom": 21, "magnetic_order_without_4f_moments": "none"}, "notes_on_the_results": {"notes": ["Part of Er 5d lies far down, among the s bands, which pull its lower mark down to −12.0 eV, and can pull its centre too, which comes out at −3.88 eV, so neither is given as a value.", "The remaining notes are on the crystal's structure and ground state.", "The crystal lies 21 meV per atom above another structure of this formula, one built by analogy with a form of Tm₂S₃, in space group Ia-3.", "At its size, the gap in r²SCAN is typically 20 to 40% too narrow, by our tests, and can be under half the real one."]}, "run_times": {"this_property": ["Our DFT code, r²SCAN single point with density of states (20 atoms, 72 k-points, 540-point k-mesh for the density of states): 42 s on 16 vCPUs (AMD EPYC)."]}}